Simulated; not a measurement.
{"formula": "Bi3GaS6", "space_group": "Cmc2_1", "property": "point defect", "of": {"defect": "Mg on Ga's site"}, "method": {"name": "DD-RSH-CAM supercell at one k-point, with the atoms held where r²SCAN+rVV10 left them after a search in PBEsol, and corrected for its size", "program": "VASP 6.6.1, with our DFT code for the band gap and the permittivities, and pydefect 0.10.1 for the correction", "known_error": "Four deep acceptors' levels were 0.4 to 1.2 eV deeper than measured."}, "notes": ["Charges from +1 to −1 were calculated, in a supercell of 60 atoms whose images lie 10.9 Å apart. There, at one mean-value k-point, away from Γ, VASP relaxed ten defect structures with PBEsol, and then, with r²SCAN+rVV10, the best at each charge that the defect held. A relaxation stops, often at its first step in the second functional, once it is predicted to gain under 4 meV more in the first or 8 meV in the second, and that gain is counted. One that runs out of steps may have up to 50 meV left. The size correction (after Kumagai and Oba) uses a static permittivity of 40 to 90 by axis.", "This Mg has no valence electron left to give once the defect's charge is −1, so at +1 the further holes are on the host's atoms. Only the nearest neighbours are listed, so longer bonds may be left out.", "The remaining notes are on the crystal's structure and ground state.", "Without spin–orbit coupling, the gap in r²SCAN+rVV10 of a compound of Pb, Bi or Po can be far wider than the real one, as it is in PbTe and Bi₂Te₃.", "With spin–orbit coupling a gap in r²SCAN+rVV10 is usually too narrow, so it needn't be nearer the real one than the gap without."], "values": {"host_band_gap_eV": 2.12, "stable_charges": [1, -1], "transition_levels": [{"charges": "+1/-1", "above_valence_band_eV": 1.02, "below_conduction_band_eV": 1.1}]}, "structure": {"cell": {"a": 10.984, "b": 13.597, "c": 6.538}, "sites": [["Bi", "4a", 0, 0.1019, 0], ["Bi", "8b", 0.1861, 0.3959, 0.0706], ["Ga", "4a", 0, 0.3022, 0.6146], ["S", "4a", 0, 0.2798, 0.2744], ["S", "4a", 0, 0.4553, 0.7572], ["S", "8b", 0.1608, 0.028, 0.2877], ["S", "8b", 0.1639, 0.2353, 0.7826]], "relaxed_in": "r²SCAN+rVV10", "starting_structure": "a calculated one from the Alexandria database"}, "ground_state": {"method": "r²SCAN+rVV10", "program": "our DFT code", "energy_above_hull_meV_per_atom": 34, "magnetic_order": "none"}, "notes_on_the_results": {"notes": ["VASP then ran DD-RSH-CAM on two of the defect's structures and on the perfect cell, with the atoms held. Those are the states that were stable in r²SCAN or might become so, and the hybrid hasn't tested any other charge. The valence-band top is the perfect cell's highest level, moved by r²SCAN's step from its k-point to the true top, and the gap of 2.1 eV is DD-RSH-CAM's by our DFT code. These values leave out spin–orbit coupling, which narrows the ground state's gap by 0.51 eV. DD-RSH-CAM's share of exact exchange falls from 100% at short range to 9% at long range, which is the inverse of the crystal's electronic permittivity, and is half way between at 0.4 Å.", "As the Fermi level rises through the gap, the defect's charge goes from +1 to −1. (+1/−1) lies 1.02 eV above the valence-band top and 1.10 eV below the conduction-band bottom. It takes more than one electron at once (negative U), and there the charge 0 lies 1.01 eV higher by a hydrogen-like estimate.", "Counting from the valence-band top, the study from r²SCAN+rVV10's energies, in HSE06's gap of 2.1 eV, has (+1/−1) at 0.87 eV. That puts (+1/−1) 1.27 eV below HSE06's conduction-band bottom.", "At a charge of −1, it has 4 S at 2.37 to 2.42 Å, where Ga had 4 S at 2.24 to 2.30 Å. At a charge of +1, it has 4 S at 2.41 to 2.44 Å, where Ga had 4 S at 2.24 to 2.30 Å, and two S have formed a bond of 2.11 Å."]}, "run_times": {"this_property": ["Our DFT code, r²SCAN DFPT permittivity and Born charges with their ground state (20 atoms, 36 k-points, further k-points of its own for the field's response): 52 s on 16 vCPUs (AMD EPYC).", "Our DFT code, RPA@r²SCAN dielectric matrix at one q-point with its ground state (20 atoms, 2 k-points, 2,037 empty bands, 150 eV screening cutoff): 2.1 min on 16 vCPUs (Intel Xeon).", "Our DFT code, DD-RSH-CAM single point (20 atoms, 36 k-points): 2.8 min on 32 vCPUs (Intel Xeon).", "Our DFT code, DD-RSH-CAM's screened stand-in single point with band energies (20 atoms, 36 k-points, bands at 6 k-points): 3.1 min on 32 vCPUs (Intel Xeon).", "Our DFT code, r²SCAN single point, 2 runs (20 atoms): 16 s (24 k-points) and 53 s (90 k-points) on 4 vCPUs (AMD EPYC).", "Our DFT code, r²SCAN single point with band energies, 2 runs (20 atoms, 24 k-points): 20 s (bands at 36 k-points) and 21 s (bands at 50 k-points) on 16 vCPUs (AMD EPYC).", "Our DFT code, r²SCAN single point with band energies (20 atoms, 24 k-points, bands at 7 k-points): 23 s on 4 vCPUs (AMD EPYC).", "Our DFT code, HSE06 single point with band energies (20 atoms, 36 k-points, bands at 6 k-points): 2.6 min on 32 vCPUs (Intel Xeon).", "Our DFT code, r²SCAN single point with band energies (20 atoms, 54 k-points, bands at 4 k-points): 37 s on 4 vCPUs (Intel Xeon).", "Our DFT code, r²SCAN DFPT Γ-point phonons, permittivity and Born charges with their ground state (20 atoms, 36 k-points, further k-points of its own for the field's response): 2.5 min on 16 vCPUs (Intel Xeon).", "Our DFT code, r²SCAN DFPT Γ-point phonons with their ground state (20 atoms, 120 k-points): 8.0 min on 16 vCPUs (Intel Xeon).", "pydefect, finite-size charge corrections, 14 runs: 2 to 3 s each on 4 vCPUs, summing to 31 s.", "Its runs, timed or not, include those on the perfect crystal, and the semilocal search for the defect's structures."]}}